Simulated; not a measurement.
{"formula": "ThO2", "space_group": "Fm-3m", "property": "the elastic constants, and the bulk, shear and Young's moduli", "method": {"name": "small strains, starting from the crystal as relaxed in RPBE", "program": "our DFT code", "run_in": "RPBE", "as_run": ["Our DFT code strained the relaxed crystal, in RPBE."], "in_general": "The cell is strained slightly along each independent direction, its atoms are relaxed, and the elastic constants are read from the stresses, in the ground state's own method and magnetic order. The moduli are Hill's means for a dense polycrystal at 0 K. They say how a perfect crystal gives at first, and nothing of when it yields or breaks. Our DFT code, VASP or ABINIT gives the forces and stresses, and our own scripts fit the constants to them. Outside our DFT code they also relax the atoms, and they correct VASP's stress for its cutoff."}, "notes": ["Our DFT code strained the relaxed crystal, in RPBE."], "structure": {"cell": {"a": 5.65}, "sites": [["Th", "4a", 0, 0, 0], ["O", "8c", 0.25, 0.25, 0.25]], "relaxed_in": "RPBE", "starting_structure": "a measured one from the Crystallography Open Database"}, "values": {"bulk_modulus_in_GPa": 177, "shear_modulus_in_GPa": 82, "Young's_modulus_in_GPa": 212}, "notes_on_the_results": {"notes": ["Elastic constants in GPa (atoms relaxed under strains of about 1%): C₁₁ = 339, C₁₂ = 96.1, C₄₄ = 62.4.", "A polycrystal, by Hill's mean: bulk modulus 177 GPa, shear modulus 81.7 GPa, Young's modulus 212 GPa, Poisson's ratio 0.30."]}, "run_times": {"this_calculation": ["Our DFT code, RPBE relaxation in a fixed cell for the elastic constants, 2 runs (3 atoms, 432 k-points, 3 steps): 5 s each on 4 vCPUs (Intel Xeon)."]}}